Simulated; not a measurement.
{"formula": "ScFe4Al8", "space_group": "I4/mmm", "property": "surface energy and work function", "of": {"face": "(1 0 1)", "terminations": ["Al, with Fe2Al2 at 0.70 Å beneath it as cut", "Al, with ScFe2Al2 at 1.21 Å beneath it as cut"]}, "method": {"name": "r²SCAN on a slab", "program": "dft", "known_error": "In our r²SCAN tests on four faces of Fe and Ni, work functions were 0.25 to 1.0 eV too low, and Fe's mean surface energy matched measurement; other magnets' are untested."}, "notes": ["The slab was started in the crystal's magnetic order, and no other was tried at the face.", "The surface stress is rough: in our test on one face of a metal, it went from 0.8 to 1.9 N/m with the mesh and the thickness.", "The moments are sizes, for each element's outermost atoms, however deep those lie. Each is within a sphere whose radius is about 0.4 of its atom's shortest bond, so a change in that bond at the face changes the value by that alone.", "The cut breaks 23.4 Al–Al (2.66 to 3.18 Å), 18.7 Fe–Al (2.50 to 2.60 Å), 11.7 Sc–Al (2.91 to 3.12 Å), 4.7 Fe–Fe (2.49 Å) and 4.7 Sc–Fe (3.29 Å) bonds per nm², for the two new faces together.", "The slab's two sides differ, so its energy and stress are their means, and any pair of numbers is in the order of the terminations.", "The slab is bare and stoichiometric. A learned potential (PET-OMat) chose its cut and starting positions, from which r²SCAN relaxed it, with its middle held. A reconstruction may have been missed, and no other thickness was tried.", "The remaining notes are on the crystal's structure and ground state.", "r²SCAN can give a metal moments that are too large, or that the real one lacks, and can choose the wrong order."], "values": {"mean_surface_energy_J_per_m2": 1.89, "work_function_eV": [4.26, 4.24], "mean_tensile_surface_stress_averaged_over_directions_N_per_m": 0.7, "outer_atoms_move_out_from_slab_middle_A": [{"Al": -0.21}, {"Al": -0.09}], "moment_within_spheres_of_topmost_atoms_μB": [{"Fe": 2.49}, {"Fe": 2.43}], "their_moment_within_spheres_in_the_crystal_μB": [{"Fe": 1.92}, {"Fe": 1.92}]}, "structure": {"cell": {"a": 8.609, "c": 4.97}, "sites": [["Sc", "2a", 0, 0, 0], ["Fe", "8f", 0.25, 0.25, 0.25], ["Al", "8i", 0.3375, 0, 0], ["Al", "8j", 0.2815, 0.5, 0]], "relaxed_in": "r²SCAN", "starting_structure": "a calculated one from the Materials Project", "slab": {"atoms": 39, "thickness_A": 12.9, "surface_cell": {"a": 6.58, "b": 6.58, "gamma": 81.8}}}, "ground_state": {"method": "r²SCAN", "program": "dft", "energy_above_hull_meV_per_atom": 0, "magnetic_order": "ferromagnetic"}, "notes_on_the_results": {"notes": ["Another cut of this face gives 1.91 J/m², as the mean of its two sides."]}, "run_times": {"this_property": ["The learned potential PET-OMat, first guess at the structure, which DFT may not use (13 atoms): 11 s on 4 vCPUs (AMD EPYC).", "The learned potential PET-OMat, screening and relaxations of candidate slabs, 3 runs (at most 96 atoms): from 51 s (1 face) to 2.2 min (12 faces) on 16 vCPUs, summing to 5.0 min.", "r²SCAN relaxation in a fixed cell, 5 runs (spin-polarised, cell with vacuum): from 92 s (39 atoms, 40 k-points, 5 steps) to 2.9 min (39 atoms, 36 k-points, 5 steps) on 16 vCPUs (AMD EPYC), summing to 9.9 min.", "r²SCAN single point, 9 runs (spin-polarised): from 20 s (13 atoms, 11×11×11 k-mesh) to 5.3 min (39 atoms, 81 k-points, cell with vacuum) on 16 vCPUs, summing to 17 min.", "Together these used 8.4 vCPU-hours.", "These runs were for 5 cuts of its faces together."]}}